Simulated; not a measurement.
{"formula": "Tl4Pa3NpO12", "space_group": "Im-3m", "property": "effective masses", "method": {"name": "r²SCAN without spin–orbit coupling or phonons, as the bare bands' conductivity masses, averaged over each edge's carriers at 300 K", "program": "The DFT code and BoltzTraP2 26.3.1"}, "notes": ["The distance to the next band is the least at one k-point, among the states within 0.1 eV of the edge.", "The masses are averaged over magnetic domains.", "The moments are held in their order, which a real crystal may have lost at 300 K. Another order, even of nearly the same energy, can halve or double a heavy mass.", "Values are capped at 50 mₑ. A heavier mass is only rough, and the interpolation's noise can make it far too light.", "The calculated cell is nearly 8 copies of a smaller one. That folds the bands, so the next band can be the same one, brought from another wavevector.", "In reality an actinide's 5f bands are much changed by spin–orbit coupling and by correlation, which are left out, so the figures for any edge that is made of them are only a rough guide.", "The remaining notes are on the crystal's structure and ground state.", "Few compounds of Pa have been made, so a missing competing phase is likelier than usual.", "A partly filled 5f shell has several states in r²SCAN, and a calculation can end in one that is up to 0.1 eV per atom above the lowest, with another gap and another ranking of the magnetic orders.", "The ground state's moments on neptunium are the spins alone, without the orbital moments that spin–orbit coupling brings. The real moments on neptunium, and their order, may be quite different, or they may vanish.", "r²SCAN puts the filled 5f levels of neptunium too high and the empty ones too low, so the real gap may be much wider than r²SCAN's, as it was by 1.5 to 2 eV in our tests of three dioxides.", "With spin–orbit coupling a gap in r²SCAN is usually too narrow, so it needn't be nearer the real one than the gap without.", "r²SCAN can choose the wrong magnetic order, or give one to a crystal that really has none."], "caution": "Some of these results are doubtful; see the notes after them.", "structure": {"cell": {"a": 8.725}, "sites": [["Tl", "8c", 0.25, 0.25, 0.25], ["Pa", "6b", 0, 0.5, 0.5], ["Np", "2a", 0, 0, 0], ["O", "12d", 0.25, 0, 0.5], ["O", "12e", 0.2479, 0, 0]], "relaxed_in": "r²SCAN", "starting_structure": "a calculated one from the Alexandria database"}, "values": {"electron_mass_mₑ": "over 50", "electron_density_of_states_mass_mₑ": 12, "effective_density_of_conduction_states_at_300_K_per_cm3": 1.1e+21, "distance_to_the_next_conduction_band_of_its_spin_eV": 0.17, "hole_mass_mₑ": 35, "hole_density_of_states_mass_mₑ": 13, "effective_density_of_valence_states_at_300_K_per_cm3": 1.2e+21, "distance_to_the_next_valence_band_of_its_spin_eV": 0.4}, "ground_state": {"method": "r²SCAN", "program": "dft", "energy_above_hull_meV_per_atom": 15, "magnetic_order": "antiferromagnetic"}, "notes_on_the_results": {"notes": ["Electrons: 50 mₑ in all directions. Their density-of-states mass, with all bands and valleys, is 12.1 mₑ. At the edge's own wavevector, the next band of its spin lies 0.20 eV higher. Among the states within 0.1 eV of the edge, that vertical distance falls to about 0.17 eV.", "The gap of these bands, 1.13 eV, is well under HSE06's, 3.17, so their edges may be other states than the real ones, or have other shapes.", "The remaining notes are on the crystal's structure and ground state.", "In its magnetic order, a distortion strains the crystal by up to 0.3% and shifts atoms by up to 0.07 Å, which is averaged out in the structure that is given.", "The ground state's band edges weren't searched for again with spin–orbit coupling, so its gap with that may be too wide."], "on_the_method": {"known_error": "We have no test on magnets or on bands as narrow as its electrons' and holes', whose masses depend strongly on the functional, and whose real carriers often hop as small polarons."}}, "run_times": {"this_property": ["r²SCAN single point with band energies, 6 runs (40 atoms, 75 k-points, spin-polarised): from 2.4 min (bands at 24 k-points) to 10 min (bands at 160 k-points) on 16 vCPUs (Intel Xeon), summing to 41 min.", "BoltzTraP2, band interpolation and Boltzmann transport (40 atoms, 12 bands, 24 irreducible k-points): 4 s on 4 vCPUs (AMD EPYC).", "Together these used 11 vCPU-hours."]}}